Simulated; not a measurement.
{"series": "Zn adatoms at a B step (with a triangular microfacet) of metals' close-packed faces", "what_changes": "the substrate's metal", "about": "These values are gathered from the members' own records, and the series may have further members that aren't given here. A pair of members is compared in the methods that have both. The methods disagree on it if two put it in opposite orders, each by more than any stated margin, and it's otherwise too close to tell if one is within that margin. Signs are counted likewise. A percentage is null where the mean size is within the margin. Agreement between methods doesn't show that they're right.", "quantities": [{"quantity": "barrier for hopping along the step's foot, in eV", "methods_and_checks": ["Plane-wave PAW in the DFT code. Sites and paths were searched on a learned potential that was corrected to each member's first method, and were converged in every semilocal one, while any hybrid's values are single points. The steps lie only four to six rows apart, and wider terraces weren't tried. That, the slab's thinness and its k-mesh can each move a small value by a large part of itself. A barrier for hopping is the highest saddle on the lowest route that was found from the adatom's lowest site to a copy of it, less that site's energy. Against 5 measured barriers along steps, r²SCAN+rVV10's median error is 35% (0.27 eV), and against 10 measured Ehrlich–Schwoebel barriers it is 0.15 eV (120% of their mean size), with 0.68 eV the worst. PBEsol's are 39% and 136%, and RPBE's 30% and 98%. Always guessing the median measured value would err by 18% and 0.05 eV (44%), so both miss our marks. It was noticed afterwards that one measured descent probably counts from a trap at the step's brink. Counted so, r²SCAN+rVV10's median error falls to 0.10 eV (85%), which still misses. Real steps have kinks, at which descent can be easier."], "members": [{"member": "Mg(0001)", "note": "Its own record lists a doubt, and the adatom is only metastable on the surface.", "r²SCAN+rVV10": 0.216, "PBEsol": 0.206, "RPBE": 0.166}, {"member": "Al(111)", "r²SCAN+rVV10": 0.332, "PBEsol": 0.306, "RPBE": 0.223}, {"member": "Ti(0001)", "note": "Its own record lists a doubt.", "PBEsol": 0.214, "r²SCAN+rVV10": 0.407, "RPBE": 0.298}, {"member": "Co(0001)", "RPBE": 0.233, "r²SCAN+rVV10": 0.226}, {"member": "fcc Co(111)", "RPBE": 0.243, "r²SCAN+rVV10": 0.287}, {"member": "Ni(111)", "RPBE": 0.243, "r²SCAN+rVV10": 0.288}, {"member": "Cu(111)", "r²SCAN+rVV10": 0.308, "PBEsol": 0.303, "RPBE": 0.24}, {"member": "Zn(0001)", "r²SCAN+rVV10": 0.278, "PBEsol": 0.279, "RPBE": 0.199}, {"member": "Zr(0001)", "note": "Its own record lists a doubt.", "PBEsol": 0.292, "r²SCAN+rVV10": 0.432, "RPBE": 0.313}, {"member": "Ru(0001)", "note": "Its own record lists a doubt.", "PBEsol": 0.39, "r²SCAN+rVV10": 0.373, "RPBE": 0.312}, {"member": "Rh(111)", "note": "Its own record lists a doubt.", "PBEsol": 0.365, "r²SCAN+rVV10": 0.337, "RPBE": 0.282}, {"member": "Pd(111)", "note": "Its own record lists a doubt.", "PBEsol": 0.3, "r²SCAN+rVV10": 0.314, "RPBE": 0.245}, {"member": "Ag(111)", "note": "Its own record lists a doubt.", "r²SCAN+rVV10": 0.246, "PBEsol": 0.259, "RPBE": 0.166}, {"member": "Hf(0001)", "note": "Its own record lists a doubt.", "PBEsol": 0.391, "r²SCAN+rVV10": 0.524, "RPBE": 0.406}, {"member": "Re(0001)", "note": "Its own record lists a doubt.", "r²SCAN+rVV10": 0.414, "PBEsol": 0.389, "RPBE": 0.315}, {"member": "Os(0001)", "r²SCAN+rVV10": 0.303, "PBEsol": 0.326, "RPBE": 0.236}, {"member": "Ir(111)", "note": "Its own record lists a doubt.", "r²SCAN+rVV10": 0.3, "PBEsol": 0.315, "RPBE": 0.218}, {"member": "Au(111)", "r²SCAN+rVV10": 0.136, "PBEsol": 0.153, "RPBE": 0.062}], "agreement": {"margin": 0.02, "RPBE against r²SCAN+rVV10": {"on_each_member's_sign": {"agree": 18, "disagree": 0}, "on_each_pair's_order": {"agree": 110, "disagree": 1, "too_close_to_tell": 42}, "mean_difference": -0.0734, "mean_absolute_difference_as_percent_of_the_mean_size": 23.3, "mean_absolute_difference_in_changes_between_members_as_percent_of_their_mean_size": 34.7}, "PBEsol against r²SCAN+rVV10": {"on_each_member's_sign": {"agree": 15, "disagree": 0}, "on_each_pair's_order": {"agree": 70, "disagree": 13, "too_close_to_tell": 22}, "mean_difference": -0.0288, "mean_absolute_difference_as_percent_of_the_mean_size": 13.4, "mean_absolute_difference_in_changes_between_members_as_percent_of_their_mean_size": 64.0}}}, {"quantity": "Ehrlich–Schwoebel barrier, by a hop, in eV", "methods_and_checks": ["Plane-wave PAW in the DFT code. Sites and paths were searched on a learned potential that was corrected to each member's first method, and were converged in every semilocal one, while any hybrid's values are single points. The steps lie only four to six rows apart, and wider terraces weren't tried. That, the slab's thinness and its k-mesh can each move a small value by a large part of itself. An Ehrlich–Schwoebel barrier is the descent's saddle less that of the terrace's hop. Against 5 measured barriers along steps, r²SCAN+rVV10's median error is 35% (0.27 eV), and against 10 measured Ehrlich–Schwoebel barriers it is 0.15 eV (120% of their mean size), with 0.68 eV the worst. PBEsol's are 39% and 136%, and RPBE's 30% and 98%. Always guessing the median measured value would err by 18% and 0.05 eV (44%), so both miss our marks. It was noticed afterwards that one measured descent probably counts from a trap at the step's brink. Counted so, r²SCAN+rVV10's median error falls to 0.10 eV (85%), which still misses. Real steps have kinks, at which descent can be easier."], "members": [{"member": "Mg(0001)", "note": "Its own record lists a doubt, and the adatom is only metastable on the surface.", "r²SCAN+rVV10": 0.059, "PBEsol": 0.077, "RPBE": -0.019}, {"member": "Al(111)", "r²SCAN+rVV10": 0.112, "PBEsol": 0.104, "RPBE": 0.065}, {"member": "Ti(0001)", "note": "Its own record lists a doubt.", "PBEsol": 0.666, "RPBE": 0.412}, {"member": "Co(0001)", "RPBE": 0.237, "r²SCAN+rVV10": 0.374}, {"member": "fcc Co(111)", "RPBE": 0.24, "r²SCAN+rVV10": 0.41}, {"member": "Ni(111)", "RPBE": 0.213, "r²SCAN+rVV10": 0.272}, {"member": "Cu(111)", "r²SCAN+rVV10": 0.225, "PBEsol": 0.215, "RPBE": 0.091}, {"member": "Zn(0001)", "r²SCAN+rVV10": -0.021, "PBEsol": -0.047}, {"member": "Zr(0001)", "note": "Its own record lists a doubt.", "PBEsol": 0.543, "r²SCAN+rVV10": 0.493, "RPBE": 0.386}, {"member": "Ru(0001)", "note": "Its own record lists a doubt.", "PBEsol": 0.455, "r²SCAN+rVV10": 0.479, "RPBE": 0.325}, {"member": "Rh(111)", "note": "Its own record lists a doubt.", "PBEsol": 0.325, "r²SCAN+rVV10": 0.352, "RPBE": 0.218}, {"member": "Pd(111)", "note": "Its own record lists a doubt.", "PBEsol": 0.366, "r²SCAN+rVV10": 0.349, "RPBE": 0.224}, {"member": "Ag(111)", "note": "Its own record lists a doubt.", "r²SCAN+rVV10": 0.139, "PBEsol": 0.126, "RPBE": 0.007}, {"member": "Hf(0001)", "note": "Its own record lists a doubt.", "PBEsol": 0.484, "r²SCAN+rVV10": 0.527, "RPBE": 0.379}, {"member": "Re(0001)", "note": "Its own record lists a doubt.", "r²SCAN+rVV10": 0.221, "PBEsol": 0.225, "RPBE": 0.116}, {"member": "Os(0001)", "r²SCAN+rVV10": 0.26, "PBEsol": 0.223, "RPBE": 0.127}, {"member": "Ir(111)", "note": "Its own record lists a doubt.", "r²SCAN+rVV10": 0.038, "PBEsol": 0.0, "RPBE": -0.05}, {"member": "Au(111)", "r²SCAN+rVV10": -0.034, "PBEsol": -0.035, "RPBE": -0.093}], "agreement": {"margin": 0.02, "RPBE against r²SCAN+rVV10": {"on_each_member's_sign": {"agree": 13, "disagree": 1, "too_close_to_tell": 2}, "on_each_pair's_order": {"agree": 107, "disagree": 1, "too_close_to_tell": 12}, "mean_difference": -0.113, "mean_absolute_difference_as_percent_of_the_mean_size": 41.7, "mean_absolute_difference_in_changes_between_members_as_percent_of_their_mean_size": 21.1}, "PBEsol against r²SCAN+rVV10": {"on_each_member's_sign": {"agree": 13, "disagree": 0, "too_close_to_tell": 1}, "on_each_pair's_order": {"agree": 84, "disagree": 1, "too_close_to_tell": 6}, "mean_difference": -0.00986, "mean_absolute_difference_as_percent_of_the_mean_size": 9.5, "mean_absolute_difference_in_changes_between_members_as_percent_of_their_mean_size": 13.2}}}, {"quantity": "Ehrlich–Schwoebel barrier, by exchange, in eV", "methods_and_checks": ["Plane-wave PAW in the DFT code. Sites and paths were searched on a learned potential that was corrected to each member's first method, and were converged in every semilocal one, while any hybrid's values are single points. The steps lie only four to six rows apart, and wider terraces weren't tried. That, the slab's thinness and its k-mesh can each move a small value by a large part of itself. An Ehrlich–Schwoebel barrier is the descent's saddle less that of the terrace's hop. Against 5 measured barriers along steps, r²SCAN+rVV10's median error is 35% (0.27 eV), and against 10 measured Ehrlich–Schwoebel barriers it is 0.15 eV (120% of their mean size), with 0.68 eV the worst. PBEsol's are 39% and 136%, and RPBE's 30% and 98%. Always guessing the median measured value would err by 18% and 0.05 eV (44%), so both miss our marks. It was noticed afterwards that one measured descent probably counts from a trap at the step's brink. Counted so, r²SCAN+rVV10's median error falls to 0.10 eV (85%), which still misses. Real steps have kinks, at which descent can be easier."], "members": [{"member": "Mg(0001)", "note": "Its own record lists a doubt, and the adatom is only metastable on the surface.", "r²SCAN+rVV10": 0.003, "PBEsol": 0.003, "RPBE": -0.038}, {"member": "Al(111)", "r²SCAN+rVV10": 0.054, "PBEsol": 0.024, "RPBE": 0.072}, {"member": "Ti(0001)", "note": "Its own record lists a doubt.", "PBEsol": 0.21, "RPBE": 0.291}, {"member": "Co(0001)", "RPBE": 0.464, "r²SCAN+rVV10": 0.194}, {"member": "fcc Co(111)", "RPBE": 0.417, "r²SCAN+rVV10": 0.326}, {"member": "Ni(111)", "RPBE": 0.369, "r²SCAN+rVV10": 0.392}, {"member": "Cu(111)", "r²SCAN+rVV10": 0.151, "PBEsol": 0.152, "RPBE": 0.164}, {"member": "Zn(0001)", "r²SCAN+rVV10": 0.03, "PBEsol": -0.013}, {"member": "Zr(0001)", "note": "Its own record lists a doubt.", "PBEsol": 0.143, "r²SCAN+rVV10": 0.136, "RPBE": 0.265}, {"member": "Rh(111)", "note": "Its own record lists a doubt.", "PBEsol": 0.583, "r²SCAN+rVV10": 0.472, "RPBE": 0.541}, {"member": "Pd(111)", "note": "Its own record lists a doubt.", "PBEsol": 0.228, "r²SCAN+rVV10": 0.168, "RPBE": 0.183}, {"member": "Ag(111)", "note": "Its own record lists a doubt.", "r²SCAN+rVV10": 0.043, "PBEsol": 0.068, "RPBE": 0.046}, {"member": "Hf(0001)", "note": "Its own record lists a doubt.", "PBEsol": 0.432, "r²SCAN+rVV10": 0.465, "RPBE": 0.588}, {"member": "Au(111)", "r²SCAN+rVV10": -0.084, "PBEsol": -0.029, "RPBE": -0.06}], "agreement": {"margin": 0.02, "RPBE against r²SCAN+rVV10": {"on_each_member's_sign": {"agree": 11, "disagree": 0, "too_close_to_tell": 1}, "on_each_pair's_order": {"agree": 58, "disagree": 4, "too_close_to_tell": 4}, "mean_difference": 0.0576, "mean_absolute_difference_as_percent_of_the_mean_size": 32.9, "mean_absolute_difference_in_changes_between_members_as_percent_of_their_mean_size": 43.4}, "PBEsol against r²SCAN+rVV10": {"on_each_member's_sign": {"agree": 8, "disagree": 0, "too_close_to_tell": 2}, "on_each_pair's_order": {"agree": 38, "disagree": 0, "too_close_to_tell": 7}, "mean_difference": 0.0153, "mean_absolute_difference_as_percent_of_the_mean_size": 22.7, "mean_absolute_difference_in_changes_between_members_as_percent_of_their_mean_size": 27.2}}}, {"quantity": "energy at the step's foot, from the terrace, in eV", "methods_and_checks": ["Plane-wave PAW in the DFT code. Sites and paths were searched on a learned potential that was corrected to each member's first method, and were converged in every semilocal one, while any hybrid's values are single points. The steps lie only four to six rows apart, and wider terraces weren't tried. That, the slab's thinness and its k-mesh can each move a small value by a large part of itself. It is negative where the step's foot binds the adatom more strongly than the terrace does. It wasn't checked against measurements."], "members": [{"member": "Mg(0001)", "note": "Its own record lists a doubt, and the adatom is only metastable on the surface.", "r²SCAN+rVV10": -0.783, "PBEsol": -0.729, "RPBE": -0.533}, {"member": "Al(111)", "r²SCAN+rVV10": -0.71, "PBEsol": -0.676, "RPBE": -0.474}, {"member": "Ti(0001)", "note": "Its own record lists a doubt.", "PBEsol": -0.303, "RPBE": -0.314}, {"member": "Co(0001)", "RPBE": -0.262, "r²SCAN+rVV10": -0.391}, {"member": "fcc Co(111)", "RPBE": -0.273, "r²SCAN+rVV10": -0.464}, {"member": "Ni(111)", "RPBE": -0.459, "r²SCAN+rVV10": -0.668}, {"member": "Cu(111)", "r²SCAN+rVV10": -0.639, "PBEsol": -0.619, "RPBE": -0.419}, {"member": "Zn(0001)", "r²SCAN+rVV10": -0.79, "PBEsol": -0.745, "RPBE": -0.32}, {"member": "Zr(0001)", "note": "Its own record lists a doubt.", "PBEsol": -0.417, "r²SCAN+rVV10": -0.557, "RPBE": -0.332}, {"member": "Ru(0001)", "note": "Its own record lists a doubt.", "PBEsol": -0.554, "r²SCAN+rVV10": -0.546, "RPBE": -0.393}, {"member": "Rh(111)", "note": "Its own record lists a doubt.", "PBEsol": -0.715, "r²SCAN+rVV10": -0.713, "RPBE": -0.533}, {"member": "Pd(111)", "note": "Its own record lists a doubt.", "PBEsol": -0.72, "r²SCAN+rVV10": -0.769, "RPBE": -0.558}, {"member": "Ag(111)", "note": "Its own record lists a doubt.", "r²SCAN+rVV10": -0.495, "PBEsol": -0.508, "RPBE": -0.291}, {"member": "Hf(0001)", "note": "Its own record lists a doubt.", "PBEsol": -0.433, "r²SCAN+rVV10": -0.502, "RPBE": -0.303}, {"member": "Re(0001)", "note": "Its own record lists a doubt.", "r²SCAN+rVV10": -0.402, "PBEsol": -0.416, "RPBE": -0.243}, {"member": "Os(0001)", "r²SCAN+rVV10": -0.523, "PBEsol": -0.551, "RPBE": -0.38}, {"member": "Ir(111)", "note": "Its own record lists a doubt.", "r²SCAN+rVV10": -0.763, "PBEsol": -0.762, "RPBE": -0.554}, {"member": "Au(111)", "r²SCAN+rVV10": -0.551, "PBEsol": -0.547, "RPBE": -0.319}], "agreement": {"margin": 0.02, "r²SCAN+rVV10 against RPBE": {"on_each_member's_sign": {"agree": 17, "disagree": 0}, "on_each_pair's_order": {"agree": 107, "disagree": 10, "too_close_to_tell": 19}, "mean_difference": -0.213, "mean_absolute_difference_as_percent_of_the_mean_size": 54.5, "mean_absolute_difference_in_changes_between_members_as_percent_of_their_mean_size": 53.3}, "PBEsol against RPBE": {"on_each_member's_sign": {"agree": 15, "disagree": 0}, "on_each_pair's_order": {"agree": 74, "disagree": 9, "too_close_to_tell": 22}, "mean_difference": -0.182, "mean_absolute_difference_as_percent_of_the_mean_size": 46.1, "mean_absolute_difference_in_changes_between_members_as_percent_of_their_mean_size": 72.5}}}, {"quantity": "adsorption energy at the step's foot, in eV", "methods_and_checks": ["Plane-wave PAW in the DFT code. Sites and paths were searched on a learned potential that was corrected to each member's first method, and were converged in every semilocal one, while any hybrid's values are single points. The steps lie only four to six rows apart, and wider terraces weren't tried. That, the slab's thinness and its k-mesh can each move a small value by a large part of itself. An adsorption energy is from the clean slab and the free atom, and is negative where the atom binds. Against 26 measured adsorption energies of metal atoms, nearly all on metals, r²SCAN+rVV10's median error is 26% (0.53 eV; always guessing the measured median gives 15%), and it binds too strongly in 21. That misses our mark of 10%."], "members": [{"member": "Mg(0001)", "note": "Its own record lists a doubt, and the adatom is only metastable on the surface.", "r²SCAN+rVV10": -1.374, "PBEsol": -1.336, "RPBE": -0.727}, {"member": "Al(111)", "r²SCAN+rVV10": -1.529, "PBEsol": -1.493, "RPBE": -0.761}, {"member": "Ti(0001)", "note": "Its own record lists a doubt.", "PBEsol": -2.191, "r²SCAN+rVV10": -2.242, "RPBE": -1.455}, {"member": "Co(0001)", "RPBE": -1.249, "r²SCAN+rVV10": -2.157}, {"member": "fcc Co(111)", "RPBE": -1.268, "r²SCAN+rVV10": -2.315}, {"member": "Ni(111)", "RPBE": -1.497, "r²SCAN+rVV10": -2.388}, {"member": "Cu(111)", "r²SCAN+rVV10": -2.156, "PBEsol": -2.045, "RPBE": -1.151}, {"member": "Zn(0001)", "r²SCAN+rVV10": -1.311, "PBEsol": -1.226, "RPBE": -0.43}, {"member": "Zr(0001)", "note": "Its own record lists a doubt.", "PBEsol": -2.195, "r²SCAN+rVV10": -2.334, "RPBE": -1.506}, {"member": "Ru(0001)", "note": "Its own record lists a doubt.", "PBEsol": -2.496, "r²SCAN+rVV10": -2.579, "RPBE": -1.591}, {"member": "Rh(111)", "note": "Its own record lists a doubt.", "PBEsol": -2.707, "r²SCAN+rVV10": -2.808, "RPBE": -1.759}, {"member": "Pd(111)", "note": "Its own record lists a doubt.", "PBEsol": -2.855, "r²SCAN+rVV10": -2.96, "RPBE": -1.888}, {"member": "Ag(111)", "note": "Its own record lists a doubt.", "r²SCAN+rVV10": -1.719, "PBEsol": -1.687, "RPBE": -0.771}, {"member": "Hf(0001)", "note": "Its own record lists a doubt.", "PBEsol": -2.249, "r²SCAN+rVV10": -2.459, "RPBE": -1.548}, {"member": "Re(0001)", "note": "Its own record lists a doubt.", "r²SCAN+rVV10": -2.247, "PBEsol": -2.168, "RPBE": -1.292}, {"member": "Os(0001)", "r²SCAN+rVV10": -2.523, "PBEsol": -2.437, "RPBE": -1.523}, {"member": "Ir(111)", "note": "Its own record lists a doubt.", "r²SCAN+rVV10": -2.874, "PBEsol": -2.728, "RPBE": -1.778}, {"member": "Au(111)", "r²SCAN+rVV10": -2.1, "PBEsol": -2.029, "RPBE": -1.038}], "agreement": {"margin": 0.02, "all methods": {"on_each_member's_sign": {"agree": 18, "disagree": 0}, "on_each_pair's_order": {"agree": 140, "disagree": 3, "too_close_to_tell": 10}}, "RPBE against r²SCAN+rVV10": {"on_each_member's_sign": {"agree": 18, "disagree": 0}, "on_each_pair's_order": {"agree": 142, "disagree": 3, "too_close_to_tell": 8}, "mean_difference": 0.936, "mean_absolute_difference_as_percent_of_the_mean_size": 42.0, "mean_absolute_difference_in_changes_between_members_as_percent_of_their_mean_size": 25.2}, "PBEsol against r²SCAN+rVV10": {"on_each_member's_sign": {"agree": 15, "disagree": 0}, "on_each_pair's_order": {"agree": 102, "disagree": 0, "too_close_to_tell": 3}, "mean_difference": 0.0915, "mean_absolute_difference_as_percent_of_the_mean_size": 4.1, "mean_absolute_difference_in_changes_between_members_as_percent_of_their_mean_size": 8.7}}}]}